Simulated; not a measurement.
{"formula": "Na2CeInSe4", "space_group": "P2/m", "property": "plasma frequency and Fermi velocity", "method": {"name": "r²SCAN+rVV10", "program": "The DFT code and BoltzTraP2 26.3.1", "known_error": "In our tests on 28 metals, its plasma frequencies missed the measured ones by 13% in the median and were mostly too high, most of all in the magnets Fe and FeSn, at 1.7 and 2.6 times the measured."}, "notes": ["BoltzTraP2 interpolated the bands from 2057 irreducible k-points. The sums over the Fermi surface are at 300 K, without spin–orbit coupling. The plasma frequency is Drude's, unscreened. All electrons are taken to have one mean free path λ, which isn't calculated. Correlations that make electrons heavier are left out.", "These are the figures of the magnetic order that is given, and can change much with that order.", "Where Ce's 4f states lie at the Fermi level, their correlation can make the real velocity and plasma frequency far lower.", "The remaining notes are on the crystal's structure and ground state.", "r²SCAN leaves the 4f electron of trivalent Ce at the Fermi level, which can make an insulator a metal. A partly filled 4f shell has several states in r²SCAN, and a calculation can end in one that is up to 0.1 eV per atom above the lowest.", "r²SCAN+rVV10 can give a metal moments that are too large, or that the real one lacks, and can choose the wrong order."], "caution": "The crystal's structure or ground state is in some doubt; see the notes after the results.", "values": {"plasma_frequency_eV": 1.06, "rms_fermi_velocity_1e5_m_per_s": 1.73, "resistivity_times_mean_free_path_1e-16_ohm_m2": 163, "lowest_plasma_frequency_eV": 0.73, "highest_plasma_frequency_eV": 1.24, "resistivity_times_mean_free_path_along_best_axis_1e-16_ohm_m2": 120, "resistivity_times_mean_free_path_along_worst_axis_1e-16_ohm_m2": 364, "spin_polarisation_of_current_percent": 0}, "structure": {"cell": {"a": 7.144, "b": 4.129, "c": 7.347, "beta": 109.25}, "sites": [["Na", "1a", 0, 0, 0], ["Na", "1e", 0.5, 0.5, 0], ["Ce", "1f", 0, 0.5, 0.5], ["In", "1g", 0.5, 0, 0.5], ["Se", "2m", 0.2568, 0, 0.7403], ["Se", "2n", 0.2736, 0.5, 0.2713]], "relaxed_in": "r²SCAN+rVV10", "starting_structure": "a calculated one from the Alexandria database"}, "ground_state": {"method": "r²SCAN+rVV10", "program": "dft", "energy_above_hull_meV_per_atom": 40, "magnetic_order": "ferromagnetic", "kind_of_order_is_decided_in_this_method": false}, "notes_on_the_results": {"notes": ["The plasma frequency is 1.24 eV along a, 1.14 along b and 0.73 normal to the ab plane, with a root mean square of 1.06.", "The resistivity times λ is 120 × 10⁻¹⁶ Ω m² along b, 138 along a and 364 normal to the ab plane, with a harmonic mean of 163.", "The mean plasma frequency is 0.75 eV for the majority spin and 0.75 eV for the minority spin, which add in squares. In these sums the two spins have 0.34 and 0.02 states per eV and atom, with root-mean-square velocities of 1.27 and 4.72 × 10⁵ m/s. With one relaxation time, the current's spin polarisation is 0%.", "The remaining notes are on the crystal's structure and ground state.", "The magnetic order is undecided, since the lowest states are too close to rank with confidence."]}, "run_times": {"this_property": ["r²SCAN+rVV10 single point with band energies, 8 runs (8 atoms, 432 k-points, spin-polarised): from 45 s (bands at 320 k-points) to 5.2 min (bands at 732 k-points) on 16 vCPUs, summing to 14 min.", "BoltzTraP2, band interpolation and Boltzmann transport, 4 runs (8 atoms, 3 bands): from 3 s (113 irreducible k-points) to 20 s (2,057 irreducible k-points) on 4 vCPUs (AMD EPYC), summing to 29 s.", "Together these used 3.8 vCPU-hours."]}}